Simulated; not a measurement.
{"formula": "Y2TiPt3Al4", "space_group": "P-4m2", "property": "electric field gradients and quadrupole couplings", "method": {"name": "r²SCAN", "program": "dft", "known_error": "These runs use's own PAW data, which differ from the ground state's."}, "notes": ["The gradients are for atoms at rest. Vzz is the tensor's principal value of largest size. A coupling is the size of eQVzz/h, for the isotope's tabulated quadrupole moment Q (Stone, IAEA, INDC(NDS)-0833, 2021). A site's number counts its element's sites in the structure's order.", "Spin–orbit coupling is left out, which can move the gradients at and beside Pt. In our tests it moved some heavy elements' by next to nothing, and Bi's in Bi₂Se₃ by over half.", "At Y, Ti, Al1, Al2 and Al3, a coarser mesh of k-points may change the gradient by up to a quarter, or by 0.04 × 10²¹ V/m² where it is small."], "caution": "Some of these results are doubtful; see the notes after them.", "structure": {"cell": {"a": 4.107, "c": 11.056}, "sites": [["Y", "2g", 0, 0.5, 0.2516], ["Ti", "1a", 0, 0, 0], ["Pt", "1b", 0.5, 0.5, 0], ["Pt", "2g", 0, 0.5, 0.6314], ["Al", "1c", 0.5, 0.5, 0.5], ["Al", "1d", 0, 0, 0.5], ["Al", "2g", 0, 0.5, 0.8535]], "relaxed_in": "r²SCAN", "starting_structure": "a calculated one from the Alexandria database"}, "values": {"sites": {"Y": {"Vzz_1e21_V_per_m2": 4.69, "asymmetry": 0.86}, "Ti": {"Vzz_1e21_V_per_m2": 0.68, "asymmetry": 0.0, "isotope": "49Ti", "quadrupole_coupling_size_MHz": 4.08, "highest_NQR_line_MHz": 0.875}, "Pt1": {"Vzz_1e21_V_per_m2": 11.1, "asymmetry": 0.0, "Vzz_axis": "along c"}, "Pt2": {"Vzz_1e21_V_per_m2": -1.54, "asymmetry": 0.92, "Vzz_axis": "along c (towards a neighbouring Al)"}, "Al1": {"Vzz_1e21_V_per_m2": -0.28, "asymmetry": 0.0, "isotope": "27Al", "quadrupole_coupling_size_MHz": 0.981, "highest_NQR_line_MHz": 0.294}, "Al2": {"Vzz_1e21_V_per_m2": -0.48, "asymmetry": 0.0, "isotope": "27Al", "quadrupole_coupling_size_MHz": 1.7, "highest_NQR_line_MHz": 0.509}, "Al3": {"Vzz_1e21_V_per_m2": 1.52, "asymmetry": 0.35, "isotope": "27Al", "quadrupole_coupling_size_MHz": 5.4, "highest_NQR_line_MHz": 1.58}}}, "ground_state": {"method": "r²SCAN", "program": "dft", "energy_above_hull_meV_per_atom": 108, "magnetic_order": "none"}, "notes_on_the_results": {"notes": ["At Pt2, a coarser mesh of k-points changes the gradient by 7%.", "By Löwdin's projections in the DFT code, Pt1's d orbitals hold 8.93 electrons, and dxy + dx²−y² − (dxz + dyz)/2 − dz² is +0.01, with z along the axis of Vzz; Pt2's d orbitals hold 9.06 electrons, and dxy + dx²−y² − (dxz + dyz)/2 − dz² is +0.03, with z along the axis of Vzz. These counts move charge from anions to cations, so they compare only between sites with like neighbours, and to about 0.03 electron. A positive imbalance makes Vzz more positive, but uneven p orbitals, which aren't counted, often outweigh it.", "The gradient at Pt1 and Pt2 is what is left of large parts that cancel.", "We haven't compared a gradient at Pt1 and Pt2 with measurement, so the known error doesn't cover it.", "Where the asymmetry is near 1, Vzz's sign and axis say little."]}, "run_times": {"this_property": ["r²SCAN single point with electric field gradients (10 atoms, 2,000 k-points): 2.7 min on 4 vCPUs (Intel Xeon).", "r²SCAN single point with electric field gradients on a coarser k-mesh as a check (10 atoms, 968 k-points): 32 s on 4 vCPUs (Intel Xeon).", "r²SCAN single point (10 atoms, 432 k-points): 47 s on 4 vCPUs (Intel Xeon).", "Together these used 16 vCPU-minutes."]}}